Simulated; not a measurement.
{"formula": "Rb3InOS2", "space_group": "C2/m", "property": "lattice thermal conductivity", "of": {"temperature_K": 300}, "method": {"name": "the phonons' Boltzmann equation by relaxation times, with three-phonon and isotope scattering, and wave-like tunnelling between branches, on forces from r²SCAN+rVV10", "program": "The DFT code and phono3py 4.13, with our own scripts for the force constants", "known_error": "In our tests near 300 K, some in PBEsol, crystals that were too anharmonic for this method or had imaginary modes came out at 0.3 to 4 times the measured value."}, "notes": ["The crystal is taken as perfectly ordered, and any mixing of its elements on one kind of site, as in a solid solution, would usually lower the conductivity, and greatly if their masses differ widely.", "An element's sites are numbered in the order in which the structure lists them.", "Wavevectors q are in the reciprocal axes of the conventional cell. After ≡ comes the shortest equivalent one.", "The remaining notes are on the crystal's structure and ground state.", "The gap of an oxide of Zn, Cd, In or tetravalent Sn in r²SCAN+rVV10 is often half the real one."], "caution": "Some of these results are doubtful; see the notes after them.", "structure": {"cell": {"a": 8.636, "b": 13.712, "c": 7.038, "beta": 99.54}, "sites": [["Rb", "4g", 0, 0.1642, 0], ["Rb", "4h", 0, 0.2402, 0.5], ["Rb", "4i", 0.368, 0, 0.1802], ["In", "4i", 0.1621, 0, 0.6292], ["O", "4i", 0.0763, 0, 0.3293], ["S", "8j", 0.1958, 0.3574, 0.2282]], "relaxed_in": "r²SCAN+rVV10", "starting_structure": "a calculated one, made by putting other elements into a structure from the Materials Project or the Crystallography Open Database and relaxing it with the learned potential PET-OMat"}, "values": {"conductivity_W_per_m_K": null}, "ground_state": {"method": "r²SCAN+rVV10", "program": "dft", "energy_above_hull_meV_per_atom": 28, "magnetic_order": "none"}, "notes_on_the_results": {"notes": ["The conductivity isn't settled, since the fitted force constants give imaginary phonons, among them one of 9i cm⁻¹ at the zone-boundary point q = (1, 0, 0) ≡ (0, 1, 0) (in the Brillouin zone of C2/m), with 70% of its kinetic energy on Rb (32% on Rb1 and 23% on Rb2) and 23% on S, which may be the fit's error or a real instability.", "With the imaginary modes simply left out, phono3py gives 0.52 W/(m K) at 300 K, as a mean over directions, with principal values from 0.34 to 0.71. That is by relaxation times and tunnelling, and without four-phonon scattering. It may be far off, and counts as no value. In our test in DFT, five real crystals with modes of up to 110i cm⁻¹ came out at 0.3 to 1.9 times their measured conductivities.", "Its harmonic spectrum, by frozen waves, leaves it unsettled whether any mode is imaginary. The lowest came out at 10i cm⁻¹ at the zone-boundary point q = (1, 0, 0) ≡ (0, 1, 0)."]}, "run_times": {"this_property": ["Drawing of randomly displaced supercells: 1 s on 4 vCPUs (AMD EPYC).", "r²SCAN+rVV10 single point, 102 runs: from 4 s (42 atoms, 4 k-points) to 31 s (70 atoms, 2 k-points) on 16 vCPUs, summing to 17 min.", "r²SCAN+rVV10 single point, 2 runs (42 atoms, 2 k-points): 23 to 31 s each on 4 vCPUs (Intel Xeon).", "r²SCAN DFPT permittivity and Born charges with their ground state (14 atoms, 40 k-points, further k-points of its own for the field's response): 25 s on 16 vCPUs (AMD EPYC).", "phono3py, harmonic phonons, after a fit of force constants to given forces (14 atoms, 630 q-points): 83 s on 16 vCPUs (AMD EPYC).", "phono3py, phonon Boltzmann transport by relaxation times with three-phonon scattering, after a fit of force constants to given forces (14 atoms, 630 q-points): 4.2 min on 16 vCPUs (AMD EPYC).", "Together these used 6.2 vCPU-hours."]}}